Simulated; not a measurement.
{"formula": "C6H7CdI2NO", "space_group": "P-1", "property": "electric field gradients and quadrupole couplings", "method": {"name": "r²SCAN+rVV10", "program": "dft", "known_error": "In our tests on 74 crystals, 83 quadrupole couplings of various elements lay typically 10% from the measured ones, and within 25% four times in five, though small ones can be far off."}, "notes": ["The gradients are for atoms at rest. Vzz is the tensor's principal value of largest size. A coupling is the size of eQVzz/h, for the isotope's tabulated quadrupole moment Q (Stone, IAEA, INDC(NDS)-0833, 2021). A site's number counts its element's sites in the structure's order.", "Spin–orbit coupling is left out, which can move the gradients at and beside I. In our tests it moved some heavy elements' by next to nothing, and Bi's in Bi₂Se₃ by over half.", "Our tests had no ²H, and no ¹⁴N in a molecule. Where water or a CH₃, NH₃ or NH₄ group turns, a measured coupling is an average, and can be far smaller.", "The remaining notes are on the crystal's structure and ground state.", "The gap in r²SCAN+rVV10 is typically 20 to 30% too narrow, by our tests.", "With spin–orbit coupling a gap in r²SCAN+rVV10 is usually too narrow, so it needn't be nearer the real one than the gap without."], "values": {"sites": {"N": {"Vzz_1e21_V_per_m2": 5.53, "asymmetry": 0.45, "isotope": "14N", "quadrupole_coupling_size_MHz": 2.74, "highest_NQR_line_MHz": 2.36}, "H1": {"Vzz_1e21_V_per_m2": 2.75, "asymmetry": 0.08, "isotope": "2H", "quadrupole_coupling_size_MHz": 0.19, "highest_NQR_line_MHz": 0.147}, "H2": {"Vzz_1e21_V_per_m2": 2.76, "asymmetry": 0.09, "isotope": "2H", "quadrupole_coupling_size_MHz": 0.191, "highest_NQR_line_MHz": 0.148}, "H3": {"Vzz_1e21_V_per_m2": 2.71, "asymmetry": 0.03, "isotope": "2H", "quadrupole_coupling_size_MHz": 0.187, "highest_NQR_line_MHz": 0.142}, "H4": {"Vzz_1e21_V_per_m2": 2.79, "asymmetry": 0.06, "isotope": "2H", "quadrupole_coupling_size_MHz": 0.193, "highest_NQR_line_MHz": 0.148}, "H5": {"Vzz_1e21_V_per_m2": 2.84, "asymmetry": 0.07, "isotope": "2H", "quadrupole_coupling_size_MHz": 0.196, "highest_NQR_line_MHz": 0.151}, "H6": {"Vzz_1e21_V_per_m2": 2.78, "asymmetry": 0.04, "isotope": "2H", "quadrupole_coupling_size_MHz": 0.192, "highest_NQR_line_MHz": 0.146}, "H7": {"Vzz_1e21_V_per_m2": 2.73, "asymmetry": 0.03, "isotope": "2H", "quadrupole_coupling_size_MHz": 0.189, "highest_NQR_line_MHz": 0.143}, "Cd": {"Vzz_1e21_V_per_m2": -4.88, "asymmetry": 0.26}, "C1": {"Vzz_1e21_V_per_m2": -3.13, "asymmetry": 0.27}, "C2": {"Vzz_1e21_V_per_m2": -3.1, "asymmetry": 0.24}, "C3": {"Vzz_1e21_V_per_m2": 2.88, "asymmetry": 0.15}, "C4": {"Vzz_1e21_V_per_m2": 3.04, "asymmetry": 0.17}, "C5": {"Vzz_1e21_V_per_m2": 3.86, "asymmetry": 0.05}, "C6": {"Vzz_1e21_V_per_m2": 1.03, "asymmetry": 0.32}, "O": {"Vzz_1e21_V_per_m2": 26.2, "asymmetry": 0.42, "isotope": "17O", "quadrupole_coupling_size_MHz": 16.2, "highest_NQR_line_MHz": 4.71}, "I1": {"Vzz_1e21_V_per_m2": 40.0, "asymmetry": 0.09, "Vzz_axis": "towards a neighbouring Cd", "isotope": "127I", "quadrupole_coupling_size_MHz": 665, "highest_NQR_line_MHz": 199}, "I2": {"Vzz_1e21_V_per_m2": -26.6, "asymmetry": 0.55, "Vzz_axis": "at 89° to its shortest bond (to Cd)", "isotope": "127I", "quadrupole_coupling_size_MHz": 442, "highest_NQR_line_MHz": 126}}}, "structure": {"cell": {"a": 6.904, "b": 8.358, "c": 9.89, "alpha": 104.16, "beta": 96.58, "gamma": 102.86}, "sites": [["N", "2i", 0.1543, 0.2837, 0.203], ["H", "2i", 0.1446, 0.1768, 0.3695], ["H", "2i", 0.1655, 0.3989, 0.0408], ["H", "2i", 0.2412, 0.8519, 0.4837], ["H", "2i", 0.2579, 0.4628, 0.5518], ["H", "2i", 0.2824, 0.6933, 0.2077], ["H", "2i", 0.3716, 0.7724, 0.6067], ["H", "2i", 0.4929, 0.8465, 0.4759], ["Cd", "2i", 0.2462, 0.038, 0.9258], ["C", "2i", 0.1781, 0.2969, 0.3428], ["C", "2i", 0.1897, 0.4236, 0.1549], ["C", "2i", 0.24, 0.456, 0.44], ["C", "2i", 0.2535, 0.5837, 0.2494], ["C", "2i", 0.2805, 0.6041, 0.3953], ["C", "2i", 0.3505, 0.7777, 0.4972], ["O", "2i", 0.0929, 0.1287, 0.1111], ["I", "2i", 0.1722, 0.1853, 0.7132], ["I", "2i", 0.3657, 0.7324, 0.9056]], "relaxed_in": "r²SCAN+rVV10", "starting_structure": "a measured one from the Crystallography Open Database"}, "ground_state": {"method": "r²SCAN+rVV10", "program": "dft", "energy_above_hull_meV_per_atom": 239, "magnetic_order": "none"}, "notes_on_the_results": {"notes": ["By Löwdin's projections, I1's p orbital along the axis of Vzz holds 1.73 electrons, and the two across it 1.95 each on average; I2's p orbital along the axis of Vzz holds 1.96 electrons, and the two across it 1.81 each on average. These counts move charge from anions to cations, so they compare only between sites with like neighbours, and to about 0.03 electron. In our tests such counts followed large changes of a gradient, but not always those of about 10%."]}, "run_times": {"this_property": ["r²SCAN+rVV10 single point with electric field gradients (36 atoms, 80 k-points): 24 s on 16 vCPUs (AMD EPYC).", "r²SCAN+rVV10 single point (36 atoms, 80 k-points): 24 s on 16 vCPUs (AMD EPYC).", "Together these used 13 vCPU-minutes."]}}